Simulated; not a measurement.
{"formula": "LuNiZn4", "space_group": "P-6m2", "property": "orbital make-up of the electronic states", "method": {"name": "r²SCAN, with Löwdin's projections of the states", "program": "our DFT code", "known_error": "In our tests on 61 crystals, our DFT code and VASP agreed within 0.05 eV on a centre and 1 point on a share nine times in ten, but another choice of orbitals often changes a share by 10 to 60% of itself, and typically moves a centre by 0.1 eV, or by 0.3 for an early metal's d and 0.7 for a metal's p."}, "notes": ["Our DFT code projects the states on free atoms' orbitals, made orthogonal by Löwdin's method, and our own script averages over energy, so counts and shares are approximate.", "A shell's centre is the mean energy of the middle 80% of its filled states, over all its element's atoms, and its marks are the means around their 10% and 90% points. Its count includes its share of the bonds, so a formally empty shell has one too.", "In our tests against measurement (in arXiv:1505.05245 and arXiv:2007.11150), r²SCAN put the d states of Zn and Cd 1.6 to 3.2 eV too high.", "Energies are from the Fermi level, and states are counted down to −12 eV, or −17 for Lu 5d and Zn 3d. A shell may have gaps between its marks, so its centre is a mean and needn't be a level. Weight in a distant band can pull a mark far out, and the centre too.", "Densities of states are of both spins, and are converged to about 5%, except beside narrow peaks and in dips. Those at the Fermi level are averaged over about 0.1 eV, so beside a steep edge they take in its tail.", "The rest of the states lies in shells that aren't named, such as most elements' outer s, or in no orbital, as between the atoms. Most metals' empty p shells aren't projected on, so their neighbours' counts and shares take in part of that weight.", "The d shell of Lu is wide enough to take in part of the neighbours' states, so its weight in the filled states and at the Fermi level can be too high.", "r²SCAN puts Lu's filled 4f levels too high, so their centre is too shallow.", "These states are calculated without spin–orbit coupling, which would split Lu 4f."], "values": {"filled_shells": {"Lu 5d": {"electrons_per_atom": 2.8, "centre_eV": -2.46, "lower_mark_eV": -7.1, "upper_mark_eV": -0.2}, "Lu 4f": {"electrons_per_atom": 14.0, "centre_eV": -5.09, "lower_mark_eV": -5.1, "upper_mark_eV": -5.0}, "Ni 3d": {"electrons_per_atom": 9.0, "centre_eV": -1.73, "lower_mark_eV": -2.8, "upper_mark_eV": -0.8}, "Zn 3d": {"electrons_per_atom": 10.0, "centre_eV": -7.62, "lower_mark_eV": -8.3, "upper_mark_eV": -7.0}}, "states_at_the_fermi_level_per_eV_per_atom": 0.45, "mean_states_per_eV_per_atom_in_ranges_from_the_fermi_level": {"−1.5 to 0 eV": 0.62, "−0.3 to 0 eV": 0.54, "0 to 0.3 eV": 0.39, "0 to 1.5 eV": 0.31}, "shares_at_the_fermi_level_percent": {"Lu 5d": 38, "Ni 3d": 22, "Zn 3d": 2, "the rest": 38}, "states_at_the_fermi_level_per_eV_per_atom_of_its_element": {"Lu 5d": 1.05, "Lu 4f": 0.002, "Ni 3d": 0.59, "Zn 3d": 0.011}}, "structure": {"cell": {"a": 5.059, "c": 4.139}, "sites": [["Lu", "1a", 0, 0, 0], ["Ni", "1c", "1/3", "2/3", 0], ["Zn", "1e", "2/3", "1/3", 0], ["Zn", "3k", 0.4968, 0.5032, 0.5]], "relaxed_in": "r²SCAN", "starting_structure": "a calculated one, made by putting other elements into a structure from the Materials Project or the Crystallography Open Database and relaxing it with the learned potential PET-OMat"}, "ground_state": {"method": "r²SCAN", "program": "our DFT code", "energy_above_hull_meV_per_atom": 11, "magnetic_order": "none"}, "notes_on_the_results": {"notes": ["Within 1.5 eV of the Fermi level the density of states, per eV and atom and averaged over about 0.1 eV, is highest (1.47) at the lower end of that range. Within 1.5 eV of the Fermi level it is lowest (0.18) at +1.45 eV."]}, "run_times": {"this_property": ["Our DFT code, r²SCAN single point with density of states (6 atoms, 576 k-points, 3,600-point k-mesh for the density of states): 96 s on 4 vCPUs (Intel Xeon)."]}}